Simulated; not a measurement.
{"formula": "Cr2AlC", "space_group": "P6_3/mmc", "property": "magnetic moments under pressure", "method": {"name": "r²SCAN, from cells of slightly less and more volume with the shape and atoms relaxed, at 0 K", "program": "dft", "known_error": "In our tests of r²SCAN on three strongly magnetic metals, the net moment's fall with pressure was within 12% of the measured one in two of them, but three times too small in YFe₂, and in 29 crystals whose d ln m/d ln V was 1 or more, another meta-GGA found no magnetic order in half, and typically differed by a factor of two in the rest."}, "notes": ["r²SCAN can give V, Cr or Mn moments that are too large, or that the real metal lacks, and may then make it far too soft. In one test, on ten metals in which a third or more of the atoms were of those elements and had at least 1 μB, three bulk moduli were 24 to 43% below the measured ones, and the rest within 18%.", "The remaining notes are on the crystal's structure and ground state.", "r²SCAN can give a metal moments that are too large, or that the real one lacks, and can choose the wrong order."], "caution": "The crystal's structure or ground state is in some doubt; see the notes after the results.", "structure": {"cell": {"a": 2.852, "c": 12.795}, "sites": [["Cr", "4f", "1/3", "2/3", 0.5857], ["Al", "2c", "1/3", "2/3", 0.25], ["C", "2a", 0, 0, 0]], "relaxed_in": "r²SCAN", "starting_structure": "a calculated one from the Materials Project"}, "values": {"log_moment_slope_with_log_volume": 2.01, "hydrostatic_bulk_modulus_GPa": 164}, "measured": ["The measured bulk modulus is 165 GPa, by compression in a diamond-anvil cell (Manoun et al., Physical Review B, 2006).", "Crystals usually soften as they warm, so a modulus that is measured at room temperature tends to lie below the true one at 0 K.", "Measured: bulk modulus 166 GPa (compression in a diamond-anvil cell).", "Measured: bulk modulus 138 GPa (polycrystal, ultrasonic speeds of sound)."], "ground_state": {"method": "r²SCAN", "program": "dft", "energy_above_hull_meV_per_atom": 0, "magnetic_order": "antiferromagnetic"}, "notes_on_the_results": {"notes": ["With 2% less and more volume (steps of 0.02 in ln V), and the shape and atoms relaxed, in the same magnetic order, the pressure changes by +3.43 and −3.15 GPa, which is a bulk modulus of 164 GPa. Each 1% of volume changes a by 0.34%, as a mean over directions in its plane, and c by 0.31%.", "The integral of the spin density's size, which is 0.90 μB per atom, changes by −4.08% when squeezed and by +3.97% when stretched, so d ln m/d ln V is 2.01.", "The remaining notes are on the crystal's structure and ground state.", "In its magnetic order, a distortion strains the crystal by up to 0.2% and shifts atoms by up to 0.04 Å, which is averaged out in the structure that is given."]}, "run_times": {"this_property": ["r²SCAN relaxation in a fixed cell, 6 runs (16 atoms, 504 k-points, spin-polarised): from 32 s (1 step) to 1.9 min (3 steps) on 16 vCPUs, summing to 7.2 min."]}}